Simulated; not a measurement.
{"formula": "ZnGa2Se4", "space_group": "P-42m", "property": "point defect", "of": {"defect": "interstitial Se"}, "method": {"name": "r²SCAN supercell at one k-point, searched from several starting structures in PBEsol, corrected for its size, and set against HSE06's band edges", "program": "VASP 6.6.1, with our DFT code for the band edges and the permittivity, and pydefect 0.10.1 for the correction"}, "notes": ["Charges from +4 to −2 were calculated, in a supercell of 56 atoms whose images lie 11.3 Å apart. There, at one mean-value k-point, away from Γ, VASP relaxed 23 defect structures with PBEsol, and then, with r²SCAN, the best at each charge that the defect held. A relaxation stops, often at its first step in the second functional, once it is predicted to gain under 4 meV more in the first or 8 meV in the second, and that gain is counted. One that runs out of steps may have up to 50 meV left. The size correction (after Kumagai and Oba) uses a static permittivity of 9.9 to 10.2 by axis.", "The remaining notes are on the crystal's structure and ground state.", "The gap in r²SCAN is typically 20 to 30% too narrow, by our tests."], "caution": "Some of these results are doubtful; see the notes after them.", "values": {"host_band_gap_eV": 2.17, "stable_charges": [2, 0], "further_charges_may_be_stable": true, "transition_levels": [{"charges": "+2/0", "above_valence_band_eV": 0.57, "below_conduction_band_eV": 1.6}], "formation_energy_with_fermi_level_at_valence_band_top_eV": {"+4": 1.83, "+3": 1.22, "+2": 0.91, "+1": 1.55, "0": 2.04, "-1": 5.04}, "formation_energy_with_fermi_level_in_mid_gap_eV": 2.04, "growth_for_these_energies": {"favours_the_defect": "most", "chemical_potentials_from_elements_at_0_K_eV": {"Se": 0.0}, "in_equilibrium_with": ["elemental Se"]}, "opposite_growth": {"chemical_potentials_from_elements_at_0_K_eV": {"Se": -0.87}, "in_equilibrium_with": ["solid ZnSe from the Materials Project", "solid GaSe from the Materials Project"], "adds_to_formation_energy_eV": 0.87}, "capture_of_a_carrier": {"charge_before": 2, "captures": "electron", "zero_phonon_line_eV": 1.53, "relaxation_energy_eV": 1.13, "mean_phonon_energy_meV": null, "huang_rhys_factor": null, "classical_barrier_to_nonradiative_capture_eV": null, "emission_peak_if_radiative_eV": null, "emission_width_at_300_K_eV": null}}, "structure": {"cell": {"a": 5.463, "c": 5.635}, "sites": [["Zn", "1a", 0, 0, 0], ["Ga", "2f", 0.5, 0, 0.5], ["Se", "4n", 0.2659, 0.2659, 0.2394]], "relaxed_in": "r²SCAN", "starting_structure": "a calculated one from the Alexandria database"}, "ground_state": {"method": "r²SCAN", "program": "our DFT code", "energy_above_hull_meV_per_atom": 9, "magnetic_order": "none"}, "notes_on_the_results": {"notes": ["Aligned by the mean electrostatic potential, HSE06's valence-band top lies 0.29 eV below r²SCAN's, and its conduction-band bottom 0.22 eV above r²SCAN's, whose gap is 1.67 eV with the supercell's settings. Unless it is said below, a deep level stays put while those edges move, so its depth changes by that edge's shift.", "The level (+2/0) takes more than one electron at once, but there the charge +1 lies 0.08 eV higher, so near that a negative U isn't shown.", "At a charge of 0, it has 1 Ga at 2.33 Å, 1 Se at 2.34 Å and 1 Zn at 2.64 Å, and one Se atom has moved 1.2 Å away from it. At a charge of +2, it has 3 Se at 2.46 to 2.68 Å.", "At a charge of +2 the defect can capture an electron from the conduction-band bottom, which frees 1.53 eV. The atoms then rearrange, by 27.1 amu^½ Å in mass-weighted distance, and give 1.13 eV to phonons, so the emission peaks at 0.40 eV. Of that relaxation, 0.10 eV is the correction for the cell's size, mostly for the ions' polarisation beyond it. The motion and its forces are only those within the cell. An atom moves by 1.5 Å or more, so that distance is too long if a like site lies nearer. By the forces that set off that motion, the phonons' mean energy is 15 meV, and so the Huang–Rhys factor is 76. That makes the band 0.31 eV wide at half its height in the cold, and 0.58 eV at 300 K. The two states' parabolas cross 0.03 eV up, which is the classical barrier to capture without light. Any error in HSE06's gap passes into these energies. This capture is at the level (+2/+1), 0.65 eV above the valence-band top and 1.53 eV below the conduction-band bottom. That isn't among the levels above, since the state at a charge of +1 misses being stable by 0.08 eV where it comes nearest. In that state, with one unpaired electron and 58% of the atoms' spin on two Se, it has 1 Se at 2.29 Å, 1 Ga at 2.38 Å and 1 Zn at 2.71 Å, and one Se atom has moved 1.2 Å away from it. One pair of parabolas doesn't describe so long a move, so the phonons' energy, the Huang–Rhys factor and the barrier can't be trusted. By these energies so much of what the capture frees goes to phonons that it would hardly give light, so its peak and width are only for information. In our tests in GaN, this method's emission peaks were 0.15 to 0.9 eV too low.", "With the Fermi level at the valence-band top, the formation energy is 7.39 eV at a charge of −2. By these runs that charge is never stable, and in a larger cell the defect may not keep it.", "The size correction reaches 3.2 eV, so the energy at a charge of +4 and +3 is less sure. Each charge's spin was chosen at a k-point that splits degenerate levels, and in PBEsol unless another came close there, so a higher one may be the true one. Only its likeliest places were calculated, so a lower one may have been missed. Only the nearest neighbours are listed, so longer bonds may be left out.", "The remaining notes are on the crystal's structure and ground state.", "The crystal lies 9 meV per atom above another structure of this formula, one from the Materials Project in space group I-4."], "on_the_method": {"known_error": "This sort of defect wasn't checked systematically, but donors' levels deeper than 0.1 eV were 0.4 eV from measured ones on average, and anion vacancies' 0.6 eV; formation energies were 0.5 eV off for Schottky and Frenkel pairs, nearly all in halides, and a like calculation of neutral oxygen vacancies was 0.8 eV off."}}, "run_times": {"this_property": ["Our DFT code, r²SCAN single point (7 atoms, 54 k-points): 7 s on 4 vCPUs (Intel Xeon).", "Our DFT code, HSE06 single point with band energies, 2 runs (7 atoms, 54 k-points, bands at 1 k-point): 20 to 42 s each on 16 vCPUs.", "Our DFT code, r²SCAN single point with band energies (7 atoms, 108 k-points, bands at 4 k-points): 8 s on 4 vCPUs (Intel Xeon).", "Our DFT code, r²SCAN DFPT Γ-point phonons, permittivity and Born charges with their ground state (7 atoms, 5×5×5 k-mesh, further k-points of its own for the field's response): 29 s on 16 vCPUs (AMD EPYC).", "pydefect, finite-size charge corrections, 26 runs: 2 to 3 s each on 4 vCPUs (AMD EPYC), summing to 56 s.", "Its runs, timed or not, include those on the perfect crystal, and any on an element, but not those behind its hull of competing phases."]}}